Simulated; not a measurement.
{"material": "amorphous SiO₂/largely crystalline HfO₂ with an oxide layer of 75% Yb and 25% Mg", "family": "dipole layers between amorphous silica and largely crystalline hafnia", "design": {"dopant": "Mg", "codopant": "Yb", "share": 75}, "added_cations_1e14_per_cm2": {"Mg": 1.81, "Yb": 5.44}, "method": "Learned potentials made this structure. NEP89 quenched the two films, and PET-MAD relaxed them, and then, with every mass set to 25 u, melted the middle of the stack at 5000 K, held it at 3200 K for 4.5 ps, cooled it to 1400 K in 9 ps and then to 100 K, and relaxed it. r²SCAN in VASP at 420 eV (PAW, Γ point, dipole correction) then relaxed it for up to 12 steps, towards 0.12 eV/Å. Atoms tagged 0 stayed where the potentials put them, and those tagged 2 moved as one body. A threshold shift is the vacuum step of a blank, which is the same stack with a layer of HfO₂, less this stack's. The learned potential is poor for open 4f shells, so it melted Lu in place of Yb, and only the DFT relaxation tells the two apart. There Yb is trivalent, with its 4f electrons held in the core, so their levels are left out of the gap. Our DFT code has no PAW file of Eu, Gd or Yb with 4f in the core, so VASP calculated these cells. The undoped ones are our DFT code's.", "check_against_measurements": "This method missed its check: for six elements, differences between mean shifts were 0.32 V off, where 0.25 was allowed and predicting no change gives 0.44. That supports a large change's direction, and not its size. The other quantities are unchecked. No measured shift was compared for Yb.", "limits": "There is no silicon channel, gate metal or fixed charge, and the layer was put at the interface by hand. The potentials have no explicit long-range electrostatics. PET-MAD's energies favour large dipoles more than r²SCAN's do, so it probably exaggerates differences between layers. The slab's free faces can set its gap. The melt's height is fixed by an assumed volume for each oxide, which the added thickness mostly repeats.", "note": "This is one small glass. Its step scatters from glass to glass by 0.6 to 1.2 V, depending on the layer, so only the mean of many is a prediction. A state's shares are of its weight inside VASP's PAW spheres, and another division would give other shares.", "zero_of_the_shifts": "The blank only adds HfO₂ to HfO₂, which should shift nothing, yet its vacuum step lies 0.26 ± 0.05 V from that of the stack with no layer, for an unknown cause. So the zero of these shifts is unsure by about that much, and those from the blank were mostly more negative than the measured ones.", "threshold_shift_of_all_cells_V": {"mean": -0.277, "standard_error": 0.067, "cells": 126, "mean_from_the_stack_with_no_layer": -0.003}, "r2SCAN": {"vacuum_step_hafnia_less_silica_eV": -1.512, "slab_gap_eV": 3.992, "highest_filled_state_shares": {"O": 0.89, "Si": 0.0, "Hf": 0.08, "Mg": 0.0, "Yb": 0.04}, "lowest_empty_state_shares": {"O": 0.27, "Si": 0.02, "Hf": 0.48, "Mg": 0.02, "Yb": 0.21}, "threshold_shift_V": -0.394, "largest_force_left_eV_per_angstrom": 0.171, "dopants": {"Mg": {"effective_coordination_number": 4.01, "oxygen_bond_angstrom": 2.003, "share_of_its_oxygens_on_Si": 0.38, "share_of_its_oxygens_on_Hf": 0.75}, "Yb": {"effective_coordination_number": 5.19, "oxygen_bond_angstrom": 2.205, "share_of_its_oxygens_on_Si": 0.48, "share_of_its_oxygens_on_Hf": 0.64}}, "Si_O_Si_bridges": 41, "oxygens_on_one_Si": 14, "O_O_bonds": 0}, "structure_from_the_learned_potentials": {"cell_angstrom": [10.5, 10.5, 29.0], "elements": "O O O O O Si O Si O O O O Si O Si O Si O Si O O O O Si O Si Si Si O Si O O O Si O Si Si O Si Si O O Si O O Si O Si O O O O O O O Si Si O O O O Si O O O O O O Si O O Si O Hf O O O O Hf Hf O O Hf O O Hf O O Hf O Hf O O O O O Hf O Hf O O O O O O O Hf O O O Hf Hf Hf O O Hf O Hf Hf O O O Hf Hf Hf O O O O O O Hf Hf Hf O O Hf O O O O O O Hf Mg O O O O O Yb O O Yb Yb O Yb O Yb O Mg Yb O", "tags": "0001011101010110011000000001011011100000001011011100110001011111101111011222212112112211212122221211222212212112211212122211112221121112111112121111111111111111111", "positions_angstrom": [[1.98, 3.914, 8.052], [7.871, 2.614, 8.169], [5.545, 5.747, 6.674], [5.34, 8.094, 10.617], [4.013, 0.08, 6.093], [3.538, 3.269, 12.524], [3.876, 6.044, 9.917], [10.349, 5.877, 11.493], [9.98, 6.447, 5.292], [8.975, 7.04, 16.062], [4.756, 4.007, 8.441], [8.222, 3.29, 10.566], [0.583, 4.335, 8.781], [7.065, 9.811, 9.908], [7.852, 2.205, 13.073], [0.914, 9.46, 9.031], [7.845, 2.907, 6.554], [0.558, 5.391, 12.899], [2.364, 10.035, 9.53], [8.814, 4.104, 6.033], [8.344, 1.584, 5.719], [6.611, 7.559, 8.351], [1.002, 4.284, 5.638], [5.262, 9.753, 6.709], [1.362, 9.98, 6.517], [8.335, 0.04, 6.241], [10.143, 5.045, 6.132], [10.073, 8.702, 12.525], [5.351, 8.254, 6.086], [8.114, 7.373, 14.683], [9.426, 8.009, 13.89], [2.798, 0.661, 8.345], [9.125, 3.97, 15.711], [8.046, 0.045, 10.95], [7.321, 1.036, 12.037], [9.176, 7.733, 5.93], [5.084, 4.227, 6.872], [10.095, 8.07, 7.227], [2.203, 3.553, 6.463], [0.196, 9.522, 7.582], [6.27, 3.27, 6.304], [4.989, 9.603, 8.296], [7.531, 4.485, 11.354], [9.394, 0.018, 7.496], [9.033, 0.937, 10.039], [4.66, 4.631, 9.957], [2.123, 1.965, 6.158], [3.813, 7.493, 10.698], [8.882, 9.454, 11.766], [6.157, 4.938, 10.628], [6.756, 10.362, 6.581], [8.835, 9.25, 5.312], [3.29, 7.305, 12.206], [1.956, 7.853, 15.341], [10.26, 2.956, 8.954], [2.582, 0.539, 6.746], [6.294, 7.138, 6.803], [3.026, 8.548, 9.76], [7.734, 7.048, 6.122], [7.183, 8.661, 15.044], [7.293, 6.219, 14.031], [6.996, 9.438, 16.465], [6.665, 8.282, 17.616], [0.071, 7.492, 11.548], [2.447, 0.292, 10.923], [10.331, 5.324, 7.734], [3.85, 3.617, 10.954], [0.574, 5.139, 10.219], [8.851, 2.396, 9.409], [7.112, 3.72, 12.773], [3.7, 4.014, 6.055], [5.997, 8.76, 9.302], [9.427, 2.368, 13.143], [1.793, 7.35, 22.181], [5.29, 0.667, 23.708], [0.042, 0.98, 21.882], [5.29, 3.474, 23.646], [1.833, 2.336, 19.949], [8.794, 2.1, 22.176], [5.212, 1.209, 14.674], [0.305, 0.095, 18.945], [1.79, 0.667, 23.703], [3.61, 3.672, 19.524], [8.4, 10.212, 16.826], [5.294, 8.727, 23.654], [5.294, 7.351, 22.185], [5.491, 10.04, 19.666], [1.369, 0.036, 16.35], [3.544, 10.015, 23.28], [1.774, 7.809, 20.036], [0.044, 10.017, 23.278], [0.416, 7.943, 17.853], [3.542, 0.981, 21.888], [8.793, 5.914, 23.706], [5.288, 5.913, 23.708], [7.047, 8.759, 21.703], [1.726, 1.228, 18.043], [0.042, 6.233, 21.886], [8.947, 1.102, 18.399], [3.126, 10.343, 18.338], [1.791, 5.913, 23.701], [3.542, 6.234, 21.886], [1.789, 3.474, 23.641], [7.042, 6.235, 21.893], [3.112, 2.732, 17.654], [3.536, 3.503, 21.691], [0.04, 4.763, 23.27], [7.37, 2.294, 17.891], [0.042, 8.754, 21.7], [6.97, 4.963, 17.129], [0.115, 3.803, 19.524], [3.539, 4.764, 23.272], [5.291, 2.099, 22.179], [8.827, 2.286, 20.077], [0.373, 5.206, 17.895], [7.044, 10.017, 23.284], [5.226, 2.428, 20.062], [1.791, 2.099, 22.172], [6.976, 8.762, 19.641], [1.796, 8.725, 23.65], [8.791, 3.475, 23.645], [0.038, 3.505, 21.688], [3.521, 4.16, 16.133], [1.861, 6.473, 18.453], [10.318, 8.783, 19.605], [8.52, 10.034, 19.575], [7.041, 3.508, 21.693], [7.043, 0.984, 21.894], [8.794, 8.726, 23.658], [3.934, 4.581, 13.421], [3.558, 7.787, 17.938], [7.041, 4.764, 23.277], [6.958, 3.513, 19.486], [3.85, 8.989, 19.62], [3.4, 5.202, 17.878], [8.797, 0.668, 23.705], [8.962, 5.311, 17.127], [10.48, 2.452, 17.955], [5.314, 7.474, 19.985], [3.607, 0.002, 14.516], [1.867, 4.96, 19.883], [3.551, 8.757, 21.698], [8.753, 7.55, 20.035], [8.794, 7.353, 22.186], [7.202, 3.152, 16.119], [8.722, 5.588, 11.513], [4.427, 1.961, 12.956], [5.654, 10.339, 16.221], [4.586, 5.821, 15.658], [1.845, 4.589, 15.249], [2.437, 6.327, 13.862], [7.192, 1.799, 14.513], [8.738, 4.65, 19.148], [5.35, 6.322, 17.783], [0.133, 8.791, 15.852], [5.098, 2.928, 15.626], [3.231, 9.37, 16.311], [0.67, 9.657, 13.196], [2.26, 0.55, 12.906], [5.4, 4.792, 19.325], [5.688, 5.235, 14.082], [0.19, 3.698, 14.156], [2.021, 2.743, 12.947]]}, "structure_after_r2SCAN": {"cell_angstrom": [10.5, 10.5, 29.0], "elements": "O O O O O Si O Si O O O O Si O Si O Si O Si O O O O Si O Si Si Si O Si O O O Si O Si Si O Si Si O O Si O O Si O Si O O O O O O O Si Si O O O O Si O O O O O O Si O O Si O Hf O O O O Hf Hf O O Hf O O Hf O O Hf O Hf O O O O O Hf O Hf O O O O O O O Hf O O O Hf Hf Hf O O Hf O Hf Hf O O O Hf Hf Hf O O O O O O Hf Hf Hf O O Hf O O O O O O Hf Mg O O O O O Yb O O Yb Yb O Yb O Yb O Mg Yb O", "tags": "0001011101010110011000000001011011100000001011011100110001011111101111011222212112112211212122221211222212212112211212122211112221121112111112121111111111111111111", "positions_angstrom": [[1.98, 3.914, 8.052], [7.871, 2.614, 8.169], [5.545, 5.747, 6.674], [5.351, 8.126, 10.62], [4.013, 0.08, 6.093], [3.432, 3.17, 12.38], [3.896, 6.074, 9.864], [10.323, 5.861, 11.417], [9.98, 6.447, 5.292], [8.772, 6.96, 15.818], [4.756, 4.007, 8.441], [8.185, 3.272, 10.549], [0.583, 4.335, 8.781], [7.09, 9.822, 9.778], [7.852, 2.106, 12.96], [0.914, 9.46, 9.031], [7.845, 2.907, 6.554], [0.516, 5.386, 12.821], [2.356, 10.04, 9.521], [8.814, 4.104, 6.033], [8.344, 1.584, 5.719], [6.611, 7.559, 8.351], [1.002, 4.284, 5.638], [5.262, 9.753, 6.709], [1.362, 9.98, 6.517], [8.335, 0.04, 6.241], [10.143, 5.045, 6.132], [9.996, 8.617, 12.375], [5.351, 8.254, 6.086], [7.971, 7.262, 14.404], [9.329, 7.825, 13.654], [2.798, 0.661, 8.345], [9.007, 3.936, 15.465], [8.035, 0.029, 10.846], [7.25, 0.992, 11.909], [9.176, 7.733, 5.93], [5.084, 4.227, 6.872], [10.095, 8.07, 7.227], [2.203, 3.553, 6.463], [0.196, 9.522, 7.582], [6.27, 3.27, 6.304], [4.989, 9.603, 8.296], [7.499, 4.462, 11.348], [9.394, 0.018, 7.496], [9.07, 0.941, 10.023], [4.616, 4.633, 9.936], [2.123, 1.965, 6.158], [3.827, 7.507, 10.664], [8.822, 9.406, 11.656], [6.086, 4.894, 10.687], [6.756, 10.362, 6.581], [8.835, 9.25, 5.312], [3.282, 7.282, 12.154], [1.868, 7.766, 15.133], [10.26, 2.956, 8.954], [2.582, 0.539, 6.746], [6.294, 7.138, 6.803], [3.042, 8.568, 9.736], [7.734, 7.048, 6.122], [7.056, 8.58, 14.681], [7.149, 6.112, 13.74], [6.92, 9.32, 16.127], [6.573, 8.151, 17.26], [0.059, 7.471, 11.374], [2.36, 0.282, 10.922], [10.331, 5.324, 7.734], [3.718, 3.614, 10.841], [0.602, 5.117, 10.204], [8.855, 2.396, 9.401], [7.117, 3.634, 12.751], [3.7, 4.014, 6.055], [5.996, 8.759, 9.282], [9.433, 2.225, 13.014], [1.682, 7.174, 21.772], [5.179, 0.491, 23.299], [-0.069, 0.804, 21.473], [5.178, 3.298, 23.237], [1.719, 2.174, 19.569], [8.682, 1.924, 21.767], [5.198, 1.109, 14.413], [0.201, -0.067, 18.53], [1.679, 0.491, 23.294], [3.511, 3.521, 19.163], [8.366, 10.037, 16.468], [5.183, 8.551, 23.246], [5.183, 7.175, 21.776], [5.374, 9.885, 19.294], [1.31, -0.016, 15.962], [3.432, 9.839, 22.871], [1.658, 7.636, 19.653], [-0.067, 9.841, 22.869], [0.305, 7.797, 17.489], [3.431, 0.805, 21.479], [8.682, 5.738, 23.297], [5.177, 5.737, 23.299], [6.936, 8.583, 21.294], [1.623, 1.108, 17.687], [-0.069, 6.057, 21.477], [8.866, 0.957, 18.035], [2.979, 10.198, 18.024], [1.68, 5.737, 23.292], [3.431, 6.058, 21.477], [1.678, 3.298, 23.232], [6.931, 6.059, 21.484], [3.029, 2.583, 17.289], [3.425, 3.327, 21.282], [-0.071, 4.587, 22.862], [7.278, 2.118, 17.556], [-0.069, 8.578, 21.291], [6.845, 4.799, 16.9], [0.008, 3.654, 19.151], [3.428, 4.588, 22.863], [5.18, 1.923, 21.77], [8.736, 2.117, 19.694], [0.228, 5.083, 17.576], [6.933, 9.841, 22.875], [5.116, 2.264, 19.667], [1.68, 1.923, 21.763], [6.879, 8.647, 19.264], [1.685, 8.549, 23.241], [8.68, 3.299, 23.236], [-0.074, 3.329, 21.278], [3.472, 4.033, 15.835], [1.739, 6.312, 18.079], [10.208, 8.636, 19.214], [8.425, 9.886, 19.196], [6.93, 3.332, 21.284], [6.932, 0.808, 21.486], [8.683, 8.55, 23.249], [3.826, 4.449, 13.322], [3.461, 7.647, 17.597], [6.93, 4.588, 22.868], [6.841, 3.365, 19.11], [3.745, 8.838, 19.256], [3.313, 5.051, 17.58], [8.686, 0.492, 23.296], [8.814, 5.256, 16.885], [10.388, 2.311, 17.576], [5.226, 7.33, 19.597], [3.591, -0.097, 14.285], [1.748, 4.803, 19.512], [3.44, 8.581, 21.289], [8.642, 7.4, 19.627], [8.683, 7.177, 21.777], [7.147, 3.046, 15.856], [8.703, 5.562, 11.441], [4.351, 1.881, 12.761], [5.599, 10.254, 15.953], [4.47, 5.757, 15.403], [1.758, 4.517, 15.094], [2.426, 6.254, 13.752], [7.19, 1.629, 14.374], [8.628, 4.495, 18.853], [5.231, 6.193, 17.522], [0.022, 8.746, 15.519], [5.084, 2.857, 15.318], [3.163, 9.263, 16.026], [0.537, 9.541, 13.172], [2.094, 0.486, 12.894], [5.276, 4.641, 19.038], [5.617, 5.051, 13.904], [0.124, 3.656, 14.006], [1.92, 2.676, 12.838]]}, "run_times": ["melt and quench of 2 cells with the learned potential PET-MAD, 64 runs (163 atoms): 2,110 to 5,695 s each on 4 vCPUs (AMD EPYC, Intel Xeon).", "r²SCAN relaxation in VASP, 128 runs (163 atoms): 940 to 15,876 s each on 16 vCPUs (AMD EPYC, Intel Xeon).", "HSE06 single point in VASP, 4 runs (163 atoms): 1,570 to 2,206 s each on 16 vCPUs (AMD EPYC)."]}